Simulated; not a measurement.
{"film": "amorphous TiSi₂O₆", "guest": "Cr", "method": "Plane-wave PAW DFT in our DFT code, at Γ, in fixed periodic cells with one added atom of the guest. Many starts were proposed by a learned potential, and r²SCAN found every structure here, with a cutoff of 330 eV, coarse grids and a held total spin. Energies are single points at those structures, with a free spin and the program's search for lower electronic states, in r²SCAN, r²SCAN+rVV10 and PBEsol at 570 eV, and in HSE06 and DD-PBE0 at 510 eV. (The cutoffs are smooth, and the program's warnings quote their upper ends, 10% higher.) Another method may prefer another site, spin or path than r²SCAN's. DD-PBE0 is PBE0 with 1/ε∞ of exact exchange, here 0.37. A full shell with a wide gap was tested for a magnetic state only in r²SCAN. There is no spin–orbit coupling, and no thermal or zero-point term. A cell's highest filled and lowest empty Kohn–Sham levels are given where they lie at the guest, shifted for its images, which can put them outside the gap.", "cells": "The film is modelled by 5 periodic cells, with no surface, which were chosen from 8 for a low energy and a wide gap. They were quenched from the melt, with springs to keep hot anions from pairing: 3 by the learned potential NEP89, under 1 GPa, at a median of about 10 K/ps and 2 by the learned potential PET-MAD-S 1.6 at a median of about 300 K/ps. The learned potential PET-MAD-S 1.6 then annealed each briefly and kept whichever of 210 or more local disturbances lowered it, and r²SCAN+rVV10 relaxed it to zero stress. This record uses 2 of them.", "check_against_measurements": "We found no measured energy of solution or charge level to check these against. Ten ions' bonds in silica, two silicate glasses and As₂Se₃ were a mean of 3.7% from those in X-ray absorption, and mostly too long, which missed our mark of 3%. The measured ions have compensating charges nearby, which these lack, and six are in a glass of another composition.", "known_errors": "Cells scatter by a median 0.14 eV, and in 10 trials another seed's first search moved the stablest energy by a mean of 0.15 eV (each about 6% of a typical one), and at worst by 0.65 eV. In cells four times as large, 9 energies at charge +1 moved by a mean of 0.02 eV (about 1%), 16 at +2 by 0.10 eV (2%), and 10 at higher charges by 0.25 eV (5%), and at worst by 0.53 eV. About a tenth of charged sites have a potential that is centred away from the guest, and can be further off. VASP's r²SCAN, at the same structures, differed from 21 energies of solution by a mean of 0.04 eV (1.5%). A search twice as hard found a site over 0.1 eV lower for 16 of 81 charges, and ended that much higher for 3. Real films have rarer and deeper sites, and other defects, than a few small cells do, and their density may differ.", "film_alone": {"atoms_in_a_cell": {"O": 72, "Si": 24, "Ti": 12}, "density_g_per_cm3": 2.47, "r²SCAN_permittivity_at_Γ_as_a_median_of_three_cells": {"static": 5.7, "optical": 2.7}, "gap_at_Γ_eV": {"r²SCAN": 3.78, "r²SCAN+rVV10": 3.78, "PBEsol": 3.38, "HSE06": 5.08, "DD-PBE0": 7.1}}, "definitions": "An energy of solution is that of moving one atom from its own crystal (antiferromagnetic bcc Cr, relaxed in each semilocal method on a dense mesh), or from the vacuum, to the lowest site found in a cell. Any electrons go to or from the middle of that method's gap. A real contact sets another Fermi level, and each eV higher adds the charge × 1 eV, so a negative energy needn't mean that the metal dissolves. A charge is the whole cell's, and needn't be the guest's oxidation state. Its images are corrected by Kumagai and Oba's scheme. Charges from 0 to +3 were tried. A learned potential relaxed over 100 starts in a cell, in its voids and its bonds, and at each charge r²SCAN relaxed the lowest few and some others. In cell 1 r²SCAN also started from low sites found there for Fe, In and Ga. In cell 2 r²SCAN also started from low sites found there for Sb, Sc and Pt. The guest replaces no atom, so a slow reaction with the film could end lower. A charge has values only if r²SCAN leaves no loose electron, hole or spin in the film in at least half of the cells, though the film's own bonds may take up or give a pair of electrons. A level under 0 or over the gap lies in a band. Two of the film's atoms count as bonded up to 0.33 Å over their covalent radii's sum, unless both are Si, Ge, B or P and they share two or more N, O or C neighbours. A bond is listed as broken or made only if their distance also changes by over 0.5 Å, and a metal's contacts with metals, Si or Ge aren't listed.", "stablest_charge_at_mid-gap": {"r²SCAN": "+2", "r²SCAN+rVV10": "+2", "PBEsol": "+3", "HSE06": "+2", "DD-PBE0": "+2"}, "its_mean_energy_of_solution_eV": {"from_its_crystal": {"PBEsol": 0.03}, "from_the_free_atom": {"r²SCAN": -4.67, "r²SCAN+rVV10": -4.96, "PBEsol": -4.72, "HSE06": -4.55, "DD-PBE0": -4.97}}, "references'_moments_μB": {"the_free_atom": 6.0, "an_atom_of_its_crystal": {"r²SCAN": 2.4, "r²SCAN+rVV10": 2.4, "PBEsol": 0.0}}, "mean_charge_levels_over_the_valence_edge_eV": {"r²SCAN": {"+3/+2": 1.86}, "r²SCAN+rVV10": {"+3/+2": 1.87}, "PBEsol": {"+3/+2": 1.71}, "HSE06": {"+3/+2": 2.3}, "DD-PBE0": {"+3/+2": 3.23}}, "methods_agree_on": {"the_stablest_charge": false, "the_sign_from_its_crystal": false, "the_sign_from_the_free_atom": true}, "by_charge": {"+2": {"mean_from_its_crystal_eV": {"PBEsol": 0.05}, "mean_from_the_free_atom_eV": {"r²SCAN": -4.67, "r²SCAN+rVV10": -4.96, "PBEsol": -4.7, "HSE06": -4.55, "DD-PBE0": -4.97}, "r²SCAN_lowest_sites": {"cell 1": {"from_its_crystal_eV": -1.45, "charge_correction_in_that_eV": 0.98, "film's_bonds_changed": {"broken": {"Ti–O": 2}, "made": {"Ti–O": 3}}, "neighbours_Å": "O 1.86, O 1.92, O 1.97, O 1.97, O 2.02, O 2.13", "guest's_Bader_charge_e": 1.89, "cell's_moment_μB": 2.0, "guest's_Hirshfeld_moment_μB": 2.55}, "cell 2": {"charge_correction_in_that_eV": 1.12, "film's_bonds_changed": {"made": {"Ti–O": 1}}, "neighbours_Å": "O 1.99, O 2.04, O 2.06, O 2.17", "guest's_Bader_charge_e": 1.51, "cell's_moment_μB": 4.0, "guest's_Hirshfeld_moment_μB": 3.67, "highest_filled_level": {"over_the_film's_valence_edge_eV": 0.57, "share_on_the_guest": 0.81}}}}, "+3": {"mean_from_its_crystal_eV": {"r²SCAN": -1.15, "r²SCAN+rVV10": -1.19, "PBEsol": 0.03}, "mean_from_the_free_atom_eV": {"r²SCAN": -4.64, "r²SCAN+rVV10": -4.94, "PBEsol": -4.72, "HSE06": -4.31, "DD-PBE0": -4.65}, "r²SCAN_lowest_sites": {"cell 1": {"from_its_crystal_eV": -1.24, "charge_correction_in_that_eV": 2.17, "film's_bonds_changed": {"broken": {"Si–O": 1, "Ti–O": 3}, "made": {"Ti–O": 3}}, "neighbours_Å": "O 1.85, O 1.91, O 1.98, O 1.99, O 2.05, O 2.11", "guest's_Bader_charge_e": 1.92, "cell's_moment_μB": 3.0, "guest's_Hirshfeld_moment_μB": 2.62, "highest_filled_level": {"over_the_film's_valence_edge_eV": -0.88, "share_on_the_guest": 0.64}}, "cell 2": {"from_its_crystal_eV": -1.06, "charge_correction_in_that_eV": 1.75, "film's_bonds_changed": {"broken": {"Ti–O": 1}, "made": {"Ti–O": 4}}, "neighbours_Å": "O 1.83, O 1.96, O 2.02, O 2.05, O 2.08", "guest's_Bader_charge_e": 1.86, "cell's_moment_μB": 3.0, "guest's_Hirshfeld_moment_μB": 2.73, "highest_filled_level": {"over_the_film's_valence_edge_eV": -0.22, "share_on_the_guest": 0.58}, "lowest_empty_level": {"over_the_film's_valence_edge_eV": 1.74, "share_on_the_guest": 0.52}, "atoms_within_3.6_Å_of_the_guest_xyz": "O 0.06 1.01 -1.52; O -1.69 -0.96 0.27; O 0.27 -1.79 -0.89; O 0.17 -0.84 1.86; O 0.49 1.58 1.26; Si -1.42 -1.32 1.86; O 2.48 -0.55 -1.49; Ti 1.42 0.48 2.65; Ti -1.56 -2.28 -1.34; Si 1.70 -1.95 -1.69; Si 0.23 3.19 0.92; Ti 0.47 2.65 -2.12; O 2.90 -0.27 2.03"}}}}, "charges_with_no_value": {"0": "In r²SCAN an electron lies in the film, away from the guest, in most or all of the cells.", "+1": "In r²SCAN an electron lies in the film, away from the guest, in most or all of the cells."}, "doubts": ["The cells are too small for a higher charge, which may be stabler.", "Some of these results are doubtful; see the notes after them."], "notes_on_the_results": {"doubts": ["At charge +2 in cell 1, in r²SCAN, r²SCAN+rVV10 and PBEsol, an electron lies in the film, away from the guest.", "At charge +2 in cell 1, in HSE06 and DD-PBE0, much of the spin lies in the film, away from the guest."]}, "run_times": ["the guest's starting places, by geometry alone, 2 runs: 10 to 11 s each on 4 vCPUs (AMD EPYC 9755).", "relaxations with a learned potential, and not DFT, 16 runs (109 atoms): 5 to 27 s each on one shared H100.", "relaxations at each charge, in r²SCAN at the searches' cutoff, in our DFT code, 2 runs (109 atoms): 127 to 182 s each on one H100.", "relaxations at each charge, in r²SCAN at the searches' cutoff, in our DFT code, 4 runs (109 atoms): 587 to 1,000 s each on 4 vCPUs (AMD EPYC 9755).", "single points in r²SCAN, then r²SCAN+rVV10, then PBEsol, with the search for lower states, in our DFT code, 6 runs (108 to 109 atoms): 96 to 377 s each on 8 vCPUs (AMD EPYC, AMD EPYC 9755).", "single points in HSE06, then DD-PBE0, with the search for lower states, in our DFT code, 2 runs (108 atoms): 19 to 23 s each on one H200.", "relaxations of the film with the guest taken out, in r²SCAN at the searches' cutoff, in our DFT code, 3 runs (108 atoms): 150 to 292 s each on 4 vCPUs (AMD EPYC 9755).", "single points in r²SCAN, with the search for lower states, in our DFT code, 2 runs (108 atoms): 138 to 212 s each on 8 vCPUs (AMD EPYC 9755).", "single points in HSE06, then DD-PBE0, with the search for lower states, in our DFT code, 3 runs (109 atoms): 29 to 47 s each on one H100.", "single points in HSE06, then DD-PBE0, with the search for lower states, in our DFT code (109 atoms): 922 s on 16 vCPUs (AMD EPYC 9755).", "the free atom in r²SCAN, in our DFT code (1 atoms): 26 s on 8 vCPUs (AMD EPYC).", "the free atom in r²SCAN+rVV10, in our DFT code (1 atoms): 35 s on 8 vCPUs (AMD EPYC).", "the free atom in PBEsol, in our DFT code (1 atoms): 19 s on 8 vCPUs (AMD EPYC).", "the free atom in HSE06, in our DFT code (1 atoms): 29 s on 8 vCPUs (AMD EPYC).", "the free atom in DD-PBE0, in our DFT code (1 atoms): 67 s on 8 vCPUs (AMD EPYC 9755).", "the guest's own crystal, relaxed in r²SCAN, in our DFT code (2 atoms): 11 s on 8 vCPUs (AMD EPYC).", "the guest's own crystal, relaxed in r²SCAN+rVV10, in our DFT code (2 atoms): 11 s on 8 vCPUs (AMD EPYC).", "the guest's own crystal, relaxed in PBEsol, in our DFT code (2 atoms): 16 s on 8 vCPUs (AMD EPYC)."]}